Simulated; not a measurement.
{"film": "amorphous InGaZnO₄ (cooled at 270 K/ps)", "defect": "one H in an oxygen vacancy", "method": "Plane-wave PAW DFT in VASP 6.6.1, with the potentials In_d, Ga_d_GW, Zn, O and H, at 450 eV, in a periodic amorphous cell of about 72 metal atoms, made self-consistent at the one k-point (¼, ¼, ¼). Each run begins with a rough one in PBEsol, which in a charged cell gives a BRMIX warning, as it starts from neutral atoms. Every run is a single point at a structure that r²SCAN relaxed in our DFT code, in a cell that a learned potential had quenched. A defect's structure is a minimum from a search about one site. It needn't be the lowest there, nor its charge the stable one. The cell has one defect for about 100 O, and a uniform background cancels any charge. Its O are matched to the perfect film's by the least movement, which also names any vacant site, and a distance from the defect is from the nearest of that site and its H. r²SCAN and LAK are meta-GGAs, and HSE06 is a screened hybrid. A quadrupole coupling, as NMR sees it, is C_Q = eQV_zz/h, where V_zz is the largest principal value in size of the electric field gradient at the nucleus, with the atoms at rest and no spin. η is that tensor's asymmetry, from 0 to 1, and near 1 the sign of C_Q means little. Q is 2.85783 for ²H, −25.58 for ¹⁷O, 772 for ¹¹⁵In, 107 for ⁷¹Ga and 122 for ⁶⁷Zn, in mb (Pyykkö, Mol. Phys. 116, 1328, 2018), the last good to 8%. The cores are frozen, so their polarisation is left out. The atoms described are any H, any hydroxyl's O, the nearest metal to any H on metal and, where electrons are trapped, the nearby metal or pair of metals whose spheres gain most s electrons in r²SCAN. Beside an H, those must also match the metals that hold the electrons in our DFT code. If that leaves no O or no metal, the most changed one is added, which is that within 4 Å whose 1s level the defect moves most, up or down. In, Ga and Zn count as bonded to O within 2.65, 2.35 and 2.5 Å, and to H within 2.45, 2.2 and 2.25, and H to O within 1.3.", "film's_making": "The film is modelled by 8 cubic, periodic and stoichiometric cells of 168 atoms, with no surface and no hydrogen of their own. A learned potential cooled each from a melt, at 270 K/ps from 1,900 to 700 K, at no pressure. r²SCAN relaxed the cells to zero pressure, though a cube keeps a shear stress of about 1 GPa, and aged them: it put a vacancy (neutral, and +2) or a proton at each O, or a hydride beside each metal atom, relaxed, undid that and relaxed again, and kept any form that was over 0.04 eV lower with no O–O or metal–metal bond. A wider search can still find lower ones. A sputtered or ALD film isn't made so, and its structure may differ.", "known_errors": "Against PySCF's r²SCAN with all electrons in 11 small molecules, the gradients at In, Ga and Zn were on average 10 to 12% too small with the usual potentials, and 2 to 4% with semicore ones, which free the next s and p shells. With either they were about 4% too small at O, and 3% too large at H. In four cells of amorphous InGaZnO₄, semicore potentials raised In's by 10%, Ga's by 9% and Zn's by 4%. No value here is corrected for that. In five defects' cells with the usual potentials, a cutoff of 600 eV or four k-points moved an element's in r²SCAN by under 1% on average. No larger cell was tried, and no second code has repeated a film.", "lab_check": "Against seven measured couplings of Zn, Ga and O in crystalline oxides and hydroxides, r²SCAN's median miss was 20%, which misses our bar of 15%, LAK's 20% and HSE06's 18%. r²SCAN's were 20 to 26% too small at three Ga, 43% at the one Zn, and up to 17% too large at three O. With semicore potentials, which we tried afterwards, its median miss was 18%. We found none at In or H, or in a film.", "series": "Quadrupole couplings: single H atoms in oxygen vacancies in amorphous InGaZnO₄ (cooled at 270 K/ps)", "cell": {"name": "cell 4, site 84", "atoms_with_no_defect": "In24 Ga24 Zn24 O96", "side_Å": 12.87, "film's_density_g/cm³": 5.75}, "charge": "−1", "hydrogen_is": "H on metal", "metals_about_the_vacant_site_in_the_perfect_film": "InGaZn", "atoms_within_4_Å_of_the_defect_or_described_below,_by_their_numbers_in_this_cell,_xyz_in_Å": "the vacant site: 0.22 -0.38 0.11; H 167: 0.00 0.00 0.00; Zn 51: 0.47 -1.09 -1.16; Ga 34: -1.27 0.82 0.82; O 127: 1.41 -2.00 0.52; O 155: -2.34 0.29 -0.64; O 89: -0.26 2.41 0.70; O 78: -1.01 -0.14 2.54; In 20: 2.35 -0.81 1.93; O 110: 2.30 -1.12 -1.80; O 102: -1.04 -2.14 -1.97; O 83: -1.34 -2.90 1.06; In 19: -2.60 -1.84 -0.48; O 143: 0.26 2.15 -2.42; Ga 37: 0.56 3.09 -0.84; Ga 43: 0.49 -3.48 1.15; O 116: 2.98 1.14 1.66; Zn 59: -2.11 -1.79 2.57; O 119: -2.79 1.73 1.68; O 136: 2.38 2.94 -0.79; In 3: 2.70 -3.11 -1.19; O 128: 0.96 -0.12 -3.85; In 14: 1.60 -1.49 4.40", "about_this_form": ["A wider search in r²SCAN has since found a lower form at this site and charge.", "In r²SCAN this form's highest filled level lies over the conduction edge or within 0.3 eV of it, so in a larger cell the band may take its electrons.", "The perfect film here is a lower form of the cell, to which the search for this defect led.", "Its H is bonded as at charge +1, and metals nearby trap the two further electrons. Except in Ga-rich films with no In, such forms nearly always lie over their site's form at +1 in HSE06, even with the Fermi level at the conduction edge."], "nuclei": [{"nucleus": "²H of atom 167", "is": "an H on metal", "neighbours_(and_how_many_O_each_metal_has)": "Zn at 1.66 Å (3 O), Ga at 1.72 Å (4 O); nearest O at 2.44 and 2.50 Å", "C_Q_MHz": {"r²SCAN": 0.085, "LAK": 0.088, "HSE06": 0.088}, "η": {"r²SCAN": 0.12, "LAK": 0.12, "HSE06": 0.12}}, {"nucleus": "¹⁷O of atom 128", "is": "the most changed O within 4 Å", "neighbours_(and_how_many_O_each_metal_has)": "Zn at 1.92 Å (5 O), Zn at 1.97 Å (4 O), In at 2.02 Å (5 O)", "from_the_defect_Å": 3.97, "in_the_perfect_film": "Zn at 1.97 Å (4 O), Zn at 2.00 Å (4 O), Zn at 2.06 Å (4 O), In at 2.13 Å (6 O)", "moved_from_there_Å": 0.44, "in_the_perfect_film_in_r²SCAN": {"C_Q_MHz": -2.1, "η": 0.97}, "C_Q_MHz": {"r²SCAN": -2.56, "LAK": -2.3, "HSE06": -2.77}, "η": {"r²SCAN": 0.89, "LAK": 0.9, "HSE06": 0.86}}, {"nucleus": "⁶⁷Zn of atom 51", "is": "the nearest metal to an H on metal", "neighbours": "O at 1.94, 2.01 and 2.13 Å; H at 1.66 Å; nearest metal In at 3.02 Å", "from_the_defect_Å": 1.48, "in_the_perfect_film": "O at 1.95, 2.00, 2.00 and 2.07 Å; nearest metal In at 3.16 Å", "moved_from_there_Å": 0.59, "in_the_perfect_film_in_r²SCAN": {"C_Q_MHz": 31.4, "η": 0.34}, "C_Q_MHz": {"r²SCAN": 24.2, "LAK": 24.8, "HSE06": 24.7}, "η": {"r²SCAN": 0.45, "LAK": 0.43, "HSE06": 0.47}}, {"nucleus": "¹¹⁵In of atom 14", "is": "a metal with a share of the trapped electrons", "neighbours": "O at 2.19, 2.21, 2.22, 2.34 and 2.52 Å; nearest metal In at 2.66 Å", "from_the_defect_Å": 4.64, "in_the_perfect_film": "O at 2.12, 2.13, 2.16, 2.26, 2.28 and 2.38 Å; nearest metal Zn at 3.07 Å", "moved_from_there_Å": 0.09, "s_electrons_gained_in_r²SCAN": 0.16, "in_the_perfect_film_in_r²SCAN": {"C_Q_MHz": 142, "η": 0.92}, "C_Q_MHz": {"r²SCAN": -324, "LAK": -336, "HSE06": -346}, "η": {"r²SCAN": 0.79, "LAK": 0.74, "HSE06": 0.77}}, {"nucleus": "¹¹⁵In of atom 20", "is": "a metal with a share of the trapped electrons", "neighbours": "O at 2.07, 2.07 and 2.14 Å; nearest metal In at 2.66 Å", "from_the_defect_Å": 2.84, "in_the_perfect_film": "O at 2.05, 2.08, 2.13, 2.14 and 2.23 Å; nearest metal Zn at 3.16 Å", "moved_from_there_Å": 1.01, "s_electrons_gained_in_r²SCAN": 0.15, "in_the_perfect_film_in_r²SCAN": {"C_Q_MHz": 106, "η": 0.28}, "C_Q_MHz": {"r²SCAN": 266, "LAK": 271, "HSE06": 282}, "η": {"r²SCAN": 0.35, "LAK": 0.44, "HSE06": 0.4}}], "other_atoms_within_4_Å": {"columns": "the atom (and its neighbours), its distance from the defect in Å, C_Q in MHz in the perfect film in r²SCAN, the same here in r²SCAN, LAK and HSE06, and η here in r²SCAN", "rows": ["Ga 34 (4 O and 1 H, was 5 O) 1.72 11.5 9.7 9.8 9.8 0.26", "O 127 (In2GaZn, was In2Ga) 2.05 4.51 3.12 2.89 3.22 0.57", "O 155 (InGa2) 2.44 5.00 5.42 5.10 5.62 0.85", "O 89 (InGa2) 2.52 5.58 5.58 5.20 5.81 0.76", "O 78 (Ga2Zn) 2.74 5.51 5.92 5.68 6.06 0.66", "O 110 (InZn3, was In2Zn2) 2.92 1.31 3.04 2.88 3.18 0.70", "O 102 (In2Zn2) 3.00 1.85 -2.32 -2.14 -2.36 0.77", "O 83 (InGa2Zn) 3.12 2.39 2.13 2.05 2.19 0.91", "In 19 (6 O) 3.22 195 168 165 178 0.08", "O 143 (Ga2Zn) 3.25 5.15 5.41 5.06 5.59 0.78", "Ga 37 (4 O) 3.26 12.8 9.4 9.4 9.8 0.93", "Ga 43 (4 O) 3.28 -11.0 -22.5 -22.4 -23.6 0.74", "O 116 (InGa2) 3.51 5.68 5.28 4.84 5.53 0.30", "Zn 59 (4 O) 3.67 18.2 -16.6 17.0 -17.1 0.99", "O 119 (InGa3) 3.68 2.26 2.05 1.96 2.11 0.51", "O 136 (Ga2) 3.86 -5.46 -6.00 -5.60 -6.25 0.43", "In 3 (5 O) 3.91 -281 -250 -248 -264 0.60"]}, "run_times": ["r²SCAN ground state, with core levels and field gradients, in VASP, 2 runs (168 atoms): 589 to 602 s each on 16 vCPUs (AMD EPYC, Intel Xeon).", "LAK ground state, with core levels and field gradients, in VASP (168 atoms): 740 s on 16 vCPUs (Intel Xeon).", "HSE06 ground state, with core levels and field gradients, in VASP (168 atoms): 2,711 s on 16 vCPUs (Intel Xeon)."]}